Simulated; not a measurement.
{"formula": "NaEr(PO4)F", "space_group": "C2/m", "property": "elastic stiffness", "method": {"name": "r²SCAN, from the stresses under strains of about 1% with the atoms relaxed, at 0 K", "program": "our DFT code", "known_error": "In our tests of r²SCAN on semiconductors and insulators without moments, the bulk modulus was typically 6% from the measured one (167 crystals), and the shear modulus 4%, mostly too high (57)."}, "notes": ["The constants are the independent ones, in Voigt's notation, with x along a and y in the plane of a and b.", "The first three moduli are a polycrystal's, as Hill's means of Reuss's and Voigt's bounds, and they give the sound speeds and the Debye temperature. The hydrostatic bulk modulus is a single crystal's, in the limit of zero pressure. The minimum conductivity is Cahill's estimate of what vibrations alone would carry in the same solid fully disordered, at high temperature, and isn't the crystal's.", "An elastically stable crystal can still have unstable vibrations.", "With 4f held in the core, any softening from those electrons' order or their response to a strain is left out. In our tests on 19 such crystals of trivalent lanthanides, eight of them elements, the bulk modulus was typically 4% from the measured one.", "The remaining notes are on the crystal's structure and ground state.", "Er is calculated as trivalent, with its 4f electrons held in the core, so their moment and levels are left out. Its PAW file is pslibrary's, regenerated with an added f projector that was set by agreement with VASP.", "The gap in r²SCAN is usually too narrow, but the 4f levels that are left out, above all Pr's and Tb's, can really lie inside a wide gap, and make the real one narrower still."], "values": {"bulk_modulus_GPa": 122, "shear_modulus_GPa": 56.7, "young_modulus_GPa": 147, "poisson_ratio": 0.3, "elastically_stable": true, "elastic_constants_GPa": {"C11": 207, "C12": 52.3, "C13": 97.3, "C22": 271, "C23": 59.6, "C33": 201, "C44": 51.8, "C55": 79.9, "C66": 32.9, "C15": 8.0, "C25": -15.2, "C35": 6.3, "C46": -17.0}, "density_g_per_cm3": 5.38, "hydrostatic_bulk_modulus_GPa": 122, "bulk_modulus_bounds_GPa": [122, 122], "shear_modulus_bounds_GPa": [49.3, 64.2], "universal_anisotropy_index": 1.5, "bulk_over_shear_modulus": 2.15, "young_moduli_along_x_y_z_GPa": [157, 245, 150], "linear_compressibilities_along_x_y_z_per_TPa": [2.85, 2.51, 2.86], "longitudinal_sound_speed_km_per_s": 6.06, "transverse_sound_speed_km_per_s": 3.25, "mean_sound_speed_km_per_s": 3.63, "debye_temperature_K": 475, "minimum_lattice_thermal_conductivity_W_per_m_K": 1.4}, "structure": {"cell": {"a": 8.849, "b": 6.876, "c": 6.423, "beta": 106.17}, "sites": [["Na", "4g", 0, 0.2058, 0], ["Er", "4i", 0.2165, 0, 0.6158], ["P", "4i", 0.3462, 0, 0.2236], ["O", "4i", 0.2418, 0, 0.9894], ["O", "4i", 0.4802, 0, 0.7715], ["O", "8j", 0.1949, 0.3232, 0.654], ["F", "4i", 0.0186, 0, 0.3118]], "relaxed_in": "r²SCAN", "starting_structure": "a measured one from the Crystallography Open Database"}, "ground_state": {"method": "r²SCAN", "program": "our DFT code", "energy_above_hull_meV_per_atom": 2, "magnetic_order_without_4f_moments": "none"}, "run_times": {"this_property": ["Our DFT code, r²SCAN relaxation in a fixed cell for the elastic constants, 9 runs (16 atoms, 100 k-points): from 10 s (1 step) to 23 s (5 steps) on 16 vCPUs (AMD EPYC), summing to 2.4 min."]}}